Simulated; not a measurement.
{"formula": "AlP", "space_group": "P6_3/mmc", "property": "electron–phonon coupling and superconductivity", "method": {"name": "Harmonic phonons and their coupling to the electrons by linear response in r²SCAN, without spin–orbit coupling, and then the isotropic Eliashberg equations, with an assumed μ* of 0.13, the conventional value (arXiv:cond-mat/9604124), which we take at the phonons' root mean square energy", "program": "dft", "known_error": "In our tests on 39 superconductors it gave 0.3 to 5.5 times the measured transition temperature, and typically 1.3 times, on 20 its λ was typically 1.5 times the value inferred from experiment, and a few metals that hardly superconduct, or don't, got transitions of up to 12 K."}, "notes": ["The mesh of phonons stands for a supercell 14 Å wide. The electrons' smearing of 0.4 eV, with which the phonons were calculated, can hide a weak charge-density wave. For the sums over the Fermi surface, the phonons and their coupling were interpolated onto a much denser mesh.", "A transition temperature of zero means that none was found down to 0.1 K."], "caution": "Some of these results are doubtful; see the notes after them.", "structure": {"cell": {"a": 3.598, "c": 5.705}, "sites": [["Al", "2a", 0, 0, 0], ["P", "2c", "1/3", "2/3", 0.25]], "relaxed_in": "r²SCAN", "starting_structure": "a calculated one from the Materials Cloud three-dimensional crystals database, as copied in the data set Massive Atomic Diversity"}, "values": {"electron_phonon_coupling_lambda": 0.28, "lambda_by_the_element_that_moves": {"Al": 0.12, "P": 0.15}, "three_lowest_branches_share_of_lambda_percent": 35, "most_strongly_coupled_share_of_the_zone_that_gives_half_of_lambda_percent": 21, "superconducting_temperature_K": 0.0, "superconducting_temperature_at_other_mu_star_K": {"0.10": 0, "0.16": 0}, "superconducting_temperature_anisotropic_K": 0.0, "sommerfeld_coefficient_with_phonon_enhancement_mJ_per_K2_per_mol_of_formula_units": 0.52, "states_of_both_spins_at_fermi_level_per_eV_per_atom": 0.09, "plasma_energy_eV": 3.1, "root_mean_square_fermi_speed_1e6_m_per_s": 0.82, "coupling_weighted_logarithmic_mean_phonon_energy_meV": 26, "coupling_weighted_root_mean_square_phonon_energy_meV": 30, "lambda_times_mean_square_phonon_energy_meV2": 250, "phonon_energy_below_which_half_of_lambda_lies_meV": 26, "highest_phonon_energy_meV": 57}, "ground_state": {"method": "r²SCAN", "program": "dft", "energy_above_hull_meV_per_atom": 309, "magnetic_order": "none"}, "notes_on_the_results": {"notes": ["With an eighth of the points on the mesh for the Fermi surface, λ comes out 1% higher. The density of states on the mesh for the Fermi surface is 3% below the converged one, so λ is probably about as much too low. The figure that is given for the states at the Fermi level is the converged one, and not the mesh's. The phonons' own mesh wasn't refined. At q = (0, 0, 0.5) and q = (0.5, 0, 0.5) in the reciprocal axes of the cell that is given, where a distortion would double the primitive cell, the phonons are merely interpolated, so an instability there could be missed.", "The remaining notes are on the crystal's structure and ground state.", "The crystal lies 309 meV per atom above another structure of this formula, a measured one (COD 9008831) in space group F-43m."]}, "run_times": {"this_property": ["r²SCAN single point (4 atoms, 196 k-points): 2 s on 4 vCPUs (Intel Xeon 6975P-C).", "r²SCAN relaxation (4 atoms, 847 k-points, 4 steps): 4 s on 16 vCPUs (AMD EPYC).", "r²SCAN relaxation (4 atoms, 4,332 k-points, 3 steps): 5 s on 4 vCPUs (AMD EPYC 9R45).", "r²SCAN DFPT electron–phonon coupling with its ground state, Boltzmann resistivity and Eliashberg equations (4 atoms, 1,296 k-points, 48-point q-mesh, 24,576-point fine k- and q-mesh): 11 min on 16 vCPUs (AMD EPYC).", "Together these used 3.0 vCPU-hours."]}}